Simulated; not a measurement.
{"film": "amorphous In–Ga oxide (In:Ga = 2:1)", "defect": "one added H", "series": "Added H atoms in amorphous In–Ga oxide (In:Ga = 2:1), from site to site", "method": "Plane-wave PAW DFT in our DFT code, at the one k-point (¼, ¼, ¼) and at the film's own fixed lattice. r²SCAN found the structures, with the middle of a smooth cutoff at 330 eV in the searches and then at 540 eV. HSE06, DD-PBE0 and HISS are single points at those structures, at 510 eV. DD-PBE0 has 1/ε∞ = 0.259 of exact exchange, by the film's calculated ε∞, and HISS is a double range-separated hybrid. An even number of electrons was relaxed without spin, and then tested for a lower magnetic state in r²SCAN, but in the hybrids only at saddles with a narrow gap. \"HSE06, relaxed\" is no single point, but has each structure converged again in HSE06. At each charge DFT relaxed starting structures about the site, and for a full shell that stayed there a learned potential proposed more. The lowest form at the site was taken, which needn't be the lowest in the cell. Where hops were searched, it then settled, step by step, into any lower minimum that it reaches with its electrons kept, either over less than 0.2 eV or, if that minimum is no hop away, by a way no higher than its lowest hop. Values are for the settled form unless they say otherwise. H was searched throughout one sphere, of radius 3.5 Å about an O, so its forms lie at different places. At +1 it's a hydroxyl. At −1 it was searched as H⁻ on metal, and separately as a hydroxyl beside two electrons that metals trap within 4.2 Å of the H, and a level takes the lower of those in each method unless it says otherwise. That second search mostly began by drawing two metals together as the O between them made way. It had no learned potential, hops or settling, so how fast its form arises is unknown, and charge 0 wasn't started from it. A formation energy has the Fermi level at the conduction edge, counts O from ½O₂ and H from ½H₂ at rest, and has Kumagai and Oba's correction for a charge's images. A level (q/q′) is the Fermi level at which those charges tie. Levels are counted from the same method's conduction edge in the perfect cell, with its atoms at rest, so a negative one is in the gap and a positive one in the band. That edge is at Γ, from a 2×2×2 mesh. Electrons that spread over more than a quarter of the atoms are the band's, and give no value. Atoms' shares and charges, lengths and harmonic wavenumbers are r²SCAN's. A free energy adds the ideal gas and three modes for each atom that comes or goes, and no other change in the film's vibrations or edges. To see whether the glass itself had relaxed, each full shell's form was undone, with any missing O put back in the best of up to 25 holes. A form one hop away wasn't, and may include such a gain. It's the end of one of the lowest few hops, and others may end lower. In, Ga and Zn count as bonded to O within 2.65, 2.35 and 2.5 Å, and to H within 2.45, 2.2 and 2.25. A bond to O is broken or made if it passes that by 0.15 Å on both sides. Coordinates are in Å from the O, the vacant site, the H or the middle of two H.", "film's_making": "The film is modelled by 8 cubic, periodic and stoichiometric cells of 180 atoms, with no surface and no hydrogen of their own. A learned potential cooled each from a melt, at 10 K/ps from 1,900 to 700 K, at no pressure. r²SCAN relaxed the cells to zero pressure, though a cube keeps a shear stress of about 1 GPa, and aged them: it put a vacancy (neutral, and +2) or a proton at each O, or a hydride beside each metal atom, relaxed, undid that and relaxed again, and kept any form that was over 0.04 eV lower with no O–O or metal–metal bond. A wider search can still find lower ones. A sputtered or ALD film isn't made so, and its structure may differ.", "known_errors": "At 34 sites r²SCAN's search was repeated with twice the effort and another seed. Of their 60 forms, 49 kept their energy within 0.05 eV. Seven came out lower, by up to 0.4 eV (about 30% of r²SCAN's gap), and four higher, by up to 0.75. Forms in five compositions were relaxed again in cells eight times as large, in r²SCAN at the lower cutoff and with no new search. Some bare vacancies then gave their electrons to the band, and fell by 0.4 to 1.5 eV (30% of r²SCAN's gap or more), so the small cell can hold forms that a film wouldn't. They were all three neutral ones whose filled level lay within 0.3 eV of the conduction edge, three of 13 from there to 0.7, and seven of nine at +1 within 0.6, but none of 13 deeper forms. With electrons kept at the defect, 39 levels moved by 0.05 eV (root mean square; 4% of that gap), and 81 formation energies by 0.06, but 20 others, in which more than five atoms move over 0.5 Å, by 0.18 (15%). At the same structures, 16 r²SCAN levels differed in VASP by 0.04 eV, and 40 formation energies by 0.07 (root mean squares; 3 and 5% of the gap). From each method's conduction edge, 29 levels lay on average 0.57 eV higher in r²SCAN than in the RPA with G₀W₀'s edge, and 0.40 higher in HSE06 (19 and 14% of G₀W₀'s gap). DD-PBE0's and HISS's differed from the RPA's by 2 and 5% of it (root mean squares), though their gaps are 17% wider. Those tests were made before the hydroxyl was searched at −1. With about twice the starts its energy stayed within 0.05 eV at 17 of 24 sites, fell at six, by up to 0.3 eV (about 25% of r²SCAN's gap), and rose at one, by 0.4. A site then also starts from the whole cell's other minima, which lowered about one in eight, by a median of 0.3 eV and up to 1.2. Others may be missed by as much. In cells eight times as large, 20 forms with two electrons trapped beside one H were relaxed again too. Five of the nine whose filled level lay over r²SCAN's conduction edge or within 0.3 eV of it gave them to the band, but none of 11 deeper ones. With their electrons kept, their levels moved by 0.05 eV (root mean square; 3% of r²SCAN's gap). With the hydroxyl, 13 r²SCAN levels differed in VASP by 0.02 eV (2% of the gap), and 11 lay on average 0.57 eV over the RPA's, HSE06's 0.36 over, DD-PBE0's 0.04 under and HISS's 0.06 over (19, 12, 1 and 2% of G₀W₀'s gap). The correction for images puts its whole charge at the H, which by a model of two point charges lowers its level by about 0.02 eV.", "lab_check": "We found no measured thermodynamic level or formation energy of this defect in an amorphous film, so those and their trends with composition are unchecked. r²SCAN and HSE06 make H a shallow donor in crystalline ZnO, In₂O₃ and β-Ga₂O₃, as H or muonium is observed to be, while DD-PBE0 and HISS put its (+1/−1) level 0.3 eV under β-Ga₂O₃'s conduction edge. In dense amorphous InGaZnO₄ each method makes the lowest H⁺ stabler than the lowest H⁻ up to the conduction edge, in all eight cells, and in HSE06 no neutral atom was stable at any of 58 sites, as measured carriers and muons imply. A hydroxyl beside two trapped electrons, which was searched after that check, is stabler than the cell's lowest H⁺ at the edge in one of them in DD-PBE0 and HISS, and in none in r²SCAN or HSE06. With no bar set, H⁻'s filled level there (at the 50 or so sites where it stood out from the valence band) was on average 27% shallower in HSE06 than a measured state that grows with H but may be OH's, and 3 to 6% deeper in HISS and DD-PBE0. Five of hydrogen's harmonic wavenumbers in crystalline ZnO and In₂O₃ were 5.3% from measured ones in r²SCAN (root mean square, with the stretches' anharmonicity taken out), which just misses our bar of 5%. HSE06's gap of amorphous InGaZnO₄ is 21% under measured ones, and DD-PBE0's and HISS's are 8 to 9% over.", "cell": {"atoms": "In48 Ga24 O108", "side_Å": 13.11, "film's_density_g/cm³": 6.44}, "site": "cell 8, site 176, an O that was chosen at random, apart from its cell's others", "cell's_gap_eV": {"r²SCAN": 1.36, "HSE06": 2.33, "DD-PBE0": 3.1, "HISS": 3.3, "HSE06, relaxed": 2.37}, "calculated_static_permittivity_in_the_correction": 14.8, "charges": [{"charge": "+1", "starting_structures": "55, of which 6 went to another place or bonding", "hydrogen_is": "a hydroxyl", "hydrogen": [{"nearest_O_Å": 0.979, "next_O_Å": 1.89, "between_those_O_Å": 2.83, "nearest_O's_metals": "In at 2.19 Å (6 O), In at 2.34 Å (6 O), In at 2.49 Å (6 O)", "Bader_charge_e": 0.58}], "from_the_chosen_site_Å": 3.13, "film's_change": {"furthest_move": "O by 0.35 Å"}, "atoms_within_3.5_Å_xyz": "H 0.00 0.00 0.00; O 0.79 -0.16 0.55; O -1.83 0.21 -0.45; In -0.18 -1.21 2.21; O -0.70 -2.44 0.25; O 0.69 2.10 -1.31; In 1.94 1.88 0.38; In -1.38 2.17 -0.96; In 1.47 -2.38 -0.35; In -1.93 -1.71 -1.28; O 1.19 -1.41 -2.24; Ga -2.83 0.53 1.11; O -1.97 2.17 1.30; In 1.87 0.64 -2.59; O -2.26 -0.75 2.29", "H's_wavenumbers_cm⁻¹": [3467, 1067, 853], "formation_energy_eV": {"r²SCAN": -1.41, "HSE06": -1.31, "DD-PBE0": -0.98, "HISS": -1.01, "HSE06, relaxed": -1.27}, "of_which_the_images'_correction_in_r²SCAN_eV": 0.1, "to_add_for_a_free_energy_eV": {"for its H, against 0.05 bar of H₂": {"100 °C": 0.45, "250 °C": 0.58}}}, {"charge": "0", "searched_without": "any start from the hydroxyl beside trapped electrons, which with one electron may be a form too, and the lowest", "starting_structures": "2, of which 2 gave electrons to the conduction band", "no_form": "r²SCAN found none here, and the hybrids weren't tried."}, {"charge": "−1", "searched_as": "H⁻ on metal", "starting_structures": "45, of which 5 went to another place or bonding and 9 gave electrons to the conduction band", "hydrogen_is": "H on metal", "hydrogen": [{"nearest_O_Å": 2.36, "its_metals": "In at 1.89 Å (5 O), In at 1.97 Å (4 O), In at 2.28 Å (5 O)", "Bader_charge_e": -0.44}], "from_the_chosen_site_Å": 3.34, "film's_change": {"furthest_move": "O by 0.47 Å", "bonds_broken": "2 In–O", "bonds_made": "1 Ga–O"}, "atoms_within_3.5_Å_xyz": "H 0.00 0.00 0.00; In 1.42 -0.96 0.79; In 0.88 1.56 -0.83; In -2.17 -0.28 -0.66; O -1.92 0.11 1.36; O 1.19 -1.31 -1.58; O 1.58 1.27 1.25; O -1.11 1.60 -1.59; O -1.54 -2.32 -0.71; Ga -0.08 -2.60 -1.83; O 0.75 -2.91 1.13; O 0.85 -1.04 3.03; O 2.61 1.10 -1.76; In -0.02 2.65 2.04", "H's_wavenumbers_cm⁻¹": [1328, 1068, 793], "highest_filled_Kohn–Sham_level_with_over_8%_on_H,_where_near_or_over_the_valence_edge_eV": {"r²SCAN": -0.96, "HSE06": -1.8, "DD-PBE0": -2.56, "HISS": -2.62, "HSE06, relaxed": -1.87}, "formation_energy_eV": {"r²SCAN": 1.67, "HSE06": 1.49, "DD-PBE0": 1.14, "HISS": 1.03, "HSE06, relaxed": 1.46}, "of_which_the_images'_correction_in_r²SCAN_eV": 0.11, "a_lower_form_one_hop_away": {"hop": "from H on metal to a hydroxyl", "barrier_in_r²SCAN_eV": 0.45, "formation_energy_eV": {"r²SCAN": 1.35, "HSE06": 1.2, "DD-PBE0": 0.91, "HISS": 1.06, "HSE06, relaxed": 1.11}}, "to_add_for_a_free_energy_eV": {"for its H, against 0.05 bar of H₂": {"100 °C": 0.31, "250 °C": 0.44}}}, {"charge": "−1", "searched_as": "a hydroxyl beside two trapped electrons", "starting_structures": "100, of which 69 gave electrons to the conduction band, 5 went to another place or bonding and 2 trapped their charge elsewhere in the film. The structure given was relaxed from a minimum of another search in this cell", "hydrogen_is": "a hydroxyl", "hydrogen": [{"nearest_O_Å": 0.996, "next_O_Å": 1.75, "between_those_O_Å": 2.73, "nearest_O's_metals": "Ga at 1.91 Å (4 O), In at 2.21 Å (5 O)", "Bader_charge_e": 0.63}], "trapped_electrons": {"of_the_highest_filled_level": "In with 4 O has 15% (and gains 0.51 e), In with 5 O has 9% (and gains 0.31 e)", "closest_of_those_metals": "In–In at 2.90 Å, against 3.90 in the perfect film"}, "from_the_chosen_site_Å": 1.03, "film's_change": {"furthest_move": "In by 1.28 Å", "move_over_0.5_Å": "1 In and 2 O", "bonds_broken": "4 In–O", "bonds_made": "1 In–O and 1 Ga–O"}, "atoms_within_3.5_Å_xyz": "H 0.00 0.00 0.00; O -0.10 -0.60 0.79; O 0.39 1.24 -1.17; Ga -0.81 -2.31 0.30; In 1.44 -0.38 2.36; Ga 2.14 1.71 -0.50; O -2.54 0.37 -1.15; O -1.93 2.02 1.03; O -0.04 -2.68 -1.30; O 2.77 0.60 0.94; Ga -1.35 0.96 2.50; In -0.73 2.91 -0.44; O 2.68 0.12 -1.65; In 1.64 -1.75 -2.08; In -3.35 -0.58 0.50; O 0.35 2.14 2.70; O -2.46 -0.69 2.34", "H's_wavenumbers_cm⁻¹": [3118, 1178, 857], "trapped_electrons'_Kohn–Sham_level_eV": {"r²SCAN": 0.38, "HSE06": 0.1, "DD-PBE0": -0.53, "HISS": -0.12, "HSE06, relaxed": -0.33}, "formation_energy_eV": {"r²SCAN": 1.05, "HSE06": 0.9, "DD-PBE0": 0.62, "HISS": 0.86, "HSE06, relaxed": 0.78}, "of_which_the_images'_correction_in_r²SCAN_eV": 0.06, "to_add_for_a_free_energy_eV": {"for its H, against 0.05 bar of H₂": {"100 °C": 0.44}}, "relaxed_at_+1,_in_r²SCAN_at_the_lower_cutoff": {"over_the_form_given_at_+1_eV": 0.68, "film's_furthest_atom_from_its_first_place_Å": 1.05}}], "level_(+1/−1)_from_the_conduction_edge_eV": {"r²SCAN": 1.23, "HSE06": 1.1, "DD-PBE0": 0.8, "HISS": 0.93, "HSE06, relaxed": 1.02}, "that_level_with_each_form_at_−1_eV": {"searched as H⁻ on metal": {"r²SCAN": 1.54, "HSE06": 1.4, "DD-PBE0": 1.06, "HISS": 1.02, "HSE06, relaxed": 1.36}, "searched as a hydroxyl beside two trapped electrons": {"r²SCAN": 1.23, "HSE06": 1.1, "DD-PBE0": 0.8, "HISS": 0.93, "HSE06, relaxed": 1.02}}, "that_level_with_the_lower_forms_one_hop_away_eV": {"r²SCAN": 1.23, "HSE06": 1.1, "DD-PBE0": 0.8, "HISS": 0.93, "HSE06, relaxed": 1.02}, "stable_charge_at_the_conduction_edge,_before_any_hop": {"r²SCAN": "+1", "HSE06": "+1", "DD-PBE0": "+1", "HISS": "+1", "HSE06, relaxed": "+1"}, "those_methods_agree_on_it": true, "notes": ["In the second form at −1, in r²SCAN, HSE06 and HISS, the highest filled level lies over the conduction edge or within 0.3 eV of it, so in a larger cell the band may take its electrons.", "In the second form at −1, the film doesn't go back once the defect is undone, but in r²SCAN stays 0.07 eV over where it began."], "note_on_the_runs": "A run of rough relaxations has up to four, with the time of all and the steps of the longest.", "run_times": ["rough r²SCAN relaxations of a search, in our DFT code, 31 runs (180 to 181 atoms): 48 to 657 s each on 8 vCPUs (AMD EPYC).", "relaxations with a learned potential, and not DFT, 2 runs (181 atoms): 5 to 6 s each on one shared H100.", "r²SCAN relaxation and single point, in our DFT code, 5 runs (180 to 181 atoms): 161 to 463 s each on 8 vCPUs (AMD EPYC).", "single points in HSE06, DD-PBE0, HISS, with the search for lower states, in our DFT code, 3 runs (180 to 181 atoms): 38 s each on one H200.", "HSE06 relaxation and single point, in our DFT code, 3 runs (180 to 181 atoms): 20 to 22 s each on one H200.", "r²SCAN force constants by finite differences, in our DFT code, 3 runs (181 atoms): 273 to 587 s each on 8 vCPUs (AMD EPYC).", "the molecule H₂ in each method, in our DFT code (2 atoms): 61 s on one H200.", "rough r²SCAN relaxations of a search, in our DFT code, 28 runs (180 to 181 atoms): 100 to 3,603 s each on 4 vCPUs (AMD EPYC, Intel Xeon).", "single points in HSE06, DD-PBE0, HISS, with the search for lower states, in our DFT code (181 atoms): 57 s on one H100.", "HSE06 relaxation and single point, in our DFT code (181 atoms): 24 s on one H100.", "single points in r²SCAN, HSE06, DD-PBE0, HISS, with the search for lower states, in our DFT code (180 atoms): 149 s on one H200.", "single points in HSE06, with the search for lower states, in our DFT code (180 atoms): 36 s on one H200."]}